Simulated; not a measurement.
{"series": "Capture at the levels of Be_Ga–v_Ga in wurtzite GaN", "what_changes": "the charge", "about": "These values are gathered from the members' own records, and the series may have further members that aren't given here. A pair of members is compared in the methods that have both. The methods disagree on it if two put it in opposite orders, each by more than any stated margin, and it's otherwise too close to tell if one is within that margin. Signs are counted likewise. A percentage is null where the mean size is within the margin. Agreement between methods doesn't show that they're right.", "quantities": [{"quantity": "the level above the valence band, in eV", "methods_and_checks": ["DFT, in supercells of 120 to 224 sites, with the screened hybrid HSE06, r²SCAN with 1/ε∞ of exact exchange (DD-r²SCAN), the middle-range hybrid HISS and plain r²SCAN. Each has its own band edges and its own curves, along the line between the two charges' minima. A small v is a vacancy. HSE06's levels passed their lab check, missing 55 measured ones, mostly in Si, Ge and GaN, by 0.13 eV on average (10% of the gap), while HISS's and r²SCAN's failed it. HSE06's differences within a host missed by 0.14 eV, nearly their own mean size, its only three in oxides were about 0.4 eV too shallow, and no gate oxide or silicon nitride was checked."], "members": [{"member": "(+2/+1)", "note": "Its own record has further notes. The search for starts, in HSE06 or r²SCAN, met a state well under its own lowest Be_Ga–v_Ga(+2), at this charge or another, in which the host had rearranged further or another defect had formed. That state wasn't taken as a start. The search for starts, in HSE06 or r²SCAN, met a state well under its own lowest Be_Ga–v_Ga(+1), at this charge or another, in which the host had rearranged further or another defect had formed. That state wasn't taken as a start.", "HSE06": 0.57, "DD-r²SCAN": 0.88, "HISS": 1.05, "r²SCAN": 0.06}, {"member": "(0/-1)", "note": "Its own record has further notes.", "HSE06": 1.05, "DD-r²SCAN": 1.36, "HISS": 1.57, "r²SCAN": 0.43}, {"member": "(-1/-2)", "note": "Its own record has further notes.", "HSE06": 1.74, "DD-r²SCAN": 2.03, "HISS": 2.19, "r²SCAN": 1.26}, {"member": "(-2/-3)", "note": "Its own record has further notes.", "HSE06": 2.15, "DD-r²SCAN": 2.45, "HISS": 2.6}]}, {"quantity": "the mean of the two charges' relaxation energies, in eV", "methods_and_checks": ["DFT, in supercells of 120 to 224 sites, with the screened hybrid HSE06, r²SCAN with 1/ε∞ of exact exchange (DD-r²SCAN), the middle-range hybrid HISS and plain r²SCAN. Each has its own band edges and its own curves, along the line between the two charges' minima. A small v is a vacancy. These missed their lab check: 20 in HSE06, mostly in GaN, were too large by 0.17 eV on average (53% of their mean), as an offset and not a factor, though changes within a host were good to 28%."], "members": [{"member": "(+2/+1)", "note": "Its own record has further notes. r²SCAN's rests on an extended curve.", "HSE06": 0.69, "DD-r²SCAN": 0.71, "HISS": 0.77, "r²SCAN": 0.59}, {"member": "(0/-1)", "note": "Its own record has further notes. In HSE06, DD-r²SCAN and HISS Be_Ga–v_Ga(-1) changes its electronic state on the way to the conduction band, probably as its remaining hole hops to the carrier's atom.", "HISS": 0.7, "r²SCAN": 0.33}, {"member": "(-1/-2)", "note": "Its own record has further notes.", "DD-r²SCAN": 0.57, "HISS": 0.71, "r²SCAN": 0.36}, {"member": "(-2/-3)", "note": "Its own record has further notes.", "HSE06": 0.59, "DD-r²SCAN": 0.63, "HISS": 0.72, "r²SCAN": 0.41}]}, {"quantity": "the classical barrier to capturing an electron, in eV, where the level is in the gap and the curves give one under 2.5", "methods_and_checks": ["DFT, in supercells of 120 to 224 sites, with the screened hybrid HSE06, r²SCAN with 1/ε∞ of exact exchange (DD-r²SCAN), the middle-range hybrid HISS and plain r²SCAN. Each has its own band edges and its own curves, along the line between the two charges' minima. A small v is a vacancy. These missed their lab check: half of 16 in HSE06 were 0.12 to 2.3 eV where the measured activation energy is under 0.09, so a high one doesn't show that the real capture is slow."], "members": [{"member": "(+2/+1)", "note": "Its own record has further notes. HSE06's, DD-r²SCAN's and HISS's rest on an extended curve."}, {"member": "(0/-1)", "note": "Its own record has further notes. HSE06's is 0.9 to 2.0, by whether the extension is straight or follows the carrier's eigenvalue, whose 0.9 is usually the nearer. HISS's rests on an extended curve. In HSE06 and HISS Be_Ga–v_Ga(-1) changes its electronic state on the way to the conduction band, probably as its remaining hole hops to the carrier's atom."}, {"member": "(-1/-2)", "note": "Its own record has further notes. HSE06's is not found, as the level stops moving. DD-r²SCAN's, HISS's and r²SCAN's rest on an extended curve. In HSE06 the carrier moves to other atoms on the way to the conduction band, and the curves follow it."}, {"member": "(-2/-3)", "note": "Its own record has further notes. HSE06's and r²SCAN's rest on an extended curve.", "HSE06": 0.07, "r²SCAN": 0.03}]}, {"quantity": "the classical barrier to capturing a hole, in eV, where the level is in the gap and the curves give one under 2.5", "methods_and_checks": ["DFT, in supercells of 120 to 224 sites, with the screened hybrid HSE06, r²SCAN with 1/ε∞ of exact exchange (DD-r²SCAN), the middle-range hybrid HISS and plain r²SCAN. Each has its own band edges and its own curves, along the line between the two charges' minima. A small v is a vacancy. These missed their lab check: half of 16 in HSE06 were 0.12 to 2.3 eV where the measured activation energy is under 0.09, so a high one doesn't show that the real capture is slow."], "members": [{"member": "(+2/+1)", "note": "Its own record has further notes. DD-r²SCAN's and r²SCAN's rest on an extended curve.", "HSE06": 0.0, "DD-r²SCAN": 0.01, "HISS": 0.03}, {"member": "(0/-1)", "note": "Its own record has further notes. HSE06's, DD-r²SCAN's, HISS's and r²SCAN's rest on an extended curve.", "r²SCAN": 0.01}, {"member": "(-1/-2)", "note": "Its own record has further notes. HSE06's is 1.1 to 1.7, by where the extension begins. DD-r²SCAN's, HISS's and r²SCAN's rest on an extended curve."}, {"member": "(-2/-3)", "note": "Its own record has further notes. HSE06's is 1.3 to 2.0, by where the extension begins. DD-r²SCAN's and HISS's rest on an extended curve."}]}]}